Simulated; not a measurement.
{"formula": "NaCu2NbS4", "space_group": "Ama2", "property": "piezoelectric response", "method": {"name": "r²SCAN, from the Berry phases and stresses of strained cells, the Born charges and the vibrations at Γ, at 0 K", "program": "dft", "known_error": "In our tests of r²SCAN on three crystals like wurtzite, d₃₃ was 2 to 20% from the measured one, and a soft crystal's coefficients, or those whose electrons' and atoms' parts largely cancel, can be much further off."}, "notes": ["The coefficients are the independent ones of one domain, in Voigt's notation, with x along a and y in the plane of a and b. e is for a held strain, and d for a free crystal. Both change sign in the inverted crystal.", "The remaining notes are on the crystal's structure and ground state.", "r²SCAN puts Cu's and Ag's filled d levels too high, so such a compound's gap is typically 0.6 to 1.1 eV too narrow, and can close."], "caution": "Some of these results are doubtful; see the notes after them.", "values": {"largest_longitudinal_e_C_per_m2": null, "largest_longitudinal_d_pC_per_N": null, "largest_shear_d_pC_per_N": null, "size_of_hydrostatic_d_pC_per_N": null, "largest_longitudinal_g_mV_m_per_N": null, "largest_thickness_coupling_k2_percent": null, "largest_shear_thickness_coupling_k2_percent": null, "largest_clamped_film_e31f_C_per_m2": null, "largest_harvesting_figure_GPa": null, "e_C_per_m2": null, "d_pC_per_N": null}, "structure": {"cell": {"a": 7.528, "b": 18.346, "c": 5.541}, "sites": [["Na", "4b", 0.25, 0.1707, 0], ["Cu", "4a", 0, 0, 0.0819], ["Cu", "4b", 0.25, 0.3971, 0.0678], ["Nb", "4b", 0.25, 0.3895, 0.5658], ["S", "4b", 0.25, 0.2934, 0.3071], ["S", "4b", 0.25, 0.4958, 0.3329], ["S", "8c", 0.0046, 0.3961, 0.8148]], "relaxed_in": "r²SCAN", "starting_structure": "a measured one from the Crystallography Open Database"}, "ground_state": {"method": "r²SCAN", "program": "dft", "energy_above_hull_meV_per_atom": 24, "magnetic_order": "none"}, "notes_on_the_results": {"notes": ["No reliable coefficients were found. With the atoms free, the lowest eigenvalue of the elastic constants, which counts a shear's constant twice, is −762.3 GPa, and still −68.5 GPa with the vibrations and strains stiffened by their likely error, so in this method the structure is mechanically unstable. The lowest eigenvalue belongs to the strain ε₅, with x along a and y in the plane of a and b. What the strained cells gave in r²SCAN follows. Those numbers are for a cell that is held in this shape, and don't count as results. Elastic constants, with the atoms free and no field: C₁₁ = 27.5, C₁₂ = 7.4, C₁₃ = −0.1, C₂₂ = 14.4, C₂₃ = 0.2, C₃₃ = 74.6, C₄₄ = −5.5, C₅₅ = −381 and C₆₆ = 6.7 GPa. Piezoelectric stress coefficients, with x along a and y in the plane of a and b: e₁₅ = 18.58, e₂₄ = 0.61, e₃₁ = 0.34, e₃₂ = 0.37 and e₃₃ = 0.39 C/m².", "The lowest vibration at Γ, at 8 cm⁻¹, is too near zero to tell whether the crystal would distort.", "The remaining notes are on the crystal's structure and ground state.", "The crystal's relaxation moved far from the starting structure."]}, "run_times": {"this_property": ["r²SCAN DFPT Γ-point phonons, permittivity and Born charges with their ground state (16 atoms, 48 k-points, further k-points of its own for the field's response): 3.7 min on 4 vCPUs (Intel Xeon 6975P-C).", "r²SCAN DFPT Γ-point phonons with their ground state (16 atoms, 162 k-points): 7 s on one H100 GPU.", "r²SCAN single point with Berry-phase polarisation, 7 runs (16 atoms, 180 k-points): 17 to 26 s each on 16 vCPUs (AMD EPYC), summing to 2.5 min.", "Together these used 54 vCPU-minutes and 7 s of an H100."]}}